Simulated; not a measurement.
{"formula": "SrTa2O6", "space_group": "C2/m", "property": "Seebeck coefficient against doping and temperature", "of": {"carriers": "holes"}, "method": {"name": "Boltzmann equation at a constant relaxation time, on HSE06's bands with spin–orbit coupling, as our own script fitted them to its levels and r²SCAN's", "program": "The DFT code and BoltzTraP2 26.3.1", "known_error": "In our only tests with gaps over 1 eV in r²SCAN, on three oxides and TiCoSb, whose gaps reach 2.2 eV, it fell short of all 14 measured coefficients, typically by a third."}, "notes": ["BoltzTraP2 interpolated the bands from 409 k-points that symmetry leaves distinct, and misses further points near the edges by about 1 meV.", "Each mass is that of one parabolic band with as many holes and the same conductivity or Seebeck coefficient.", "The values without an axis are for grains of all orientations side by side. In so low a symmetry the axes are the conductivity's principal ones, which are found anew at each doping and temperature.", "While one sign of carrier conducts, the coefficient depends on how the relaxation time changes with energy, and not on its length. The second set of values has scattering in proportion to the density of states, which in doped crystals missed measurements by more, nearly always falling short, and sometimes had the wrong sign.", "Doping only moves the Fermi level in the static crystal's bands, which is crude at 10²¹ per cm³. Phonon drag and polarons are left out, and whether the crystal can be so doped or so heated isn't calculated.", "The remaining notes are on the crystal's structure and ground state.", "In a wide-gap oxide of Ti, V, Nb, Ta, Mo or W, the gap in r²SCAN is typically 0 to 15% below the measured edge of absorption, by our tests."], "caution": "Some of these results are doubtful; see the notes after them.", "values": {"net_doping_per_cm3": [1e+18, 1e+19, 1e+20, 1e+21], "seebeck_coefficient_microvolt_per_K": {"300 K": [665, 468, 284, 150], "600 K": [804, 606, 409, 223], "900 K": [854, 656, 458, 263]}, "seebeck_coefficient_with_scattering_by_density_of_states_microvolt_per_K": {"300 K": [544, 346, 159, 23], "600 K": [685, 487, 291, 115], "900 K": [764, 565, 368, 181]}, "seebeck_coefficient_by_axis_microvolt_per_K": {"best conducting": {"300 K": [656, 459, 277, 151], "600 K": [800, 602, 405, 218], "900 K": [845, 647, 449, 253]}, "second": {"300 K": [666, 469, 280, 130], "600 K": [790, 592, 395, 210], "900 K": [846, 648, 450, 256]}, "third": {"300 K": [757, 561, 382, 230], "600 K": [872, 674, 476, 279], "900 K": [907, 709, 511, 312]}}, "conductivity_over_relaxation_time_1e18_per_ohm_m_s": {"300 K": [0.014, 0.14, 1.4, 10], "600 K": [0.0083, 0.083, 0.82, 7.4], "900 K": [0.0061, 0.061, 0.6, 5.7]}, "conductivity_over_relaxation_time_by_axis_1e18_per_ohm_m_s": {"best conducting": {"300 K": [0.024, 0.24, 2.2, 17], "600 K": [0.013, 0.13, 1.3, 12], "900 K": [0.0095, 0.095, 0.94, 8.8]}, "second": {"300 K": [0.017, 0.17, 1.6, 11], "600 K": [0.0089, 0.089, 0.88, 7.6], "900 K": [0.0062, 0.062, 0.61, 5.7]}, "third": {"300 K": [0.0023, 0.023, 0.23, 2.7], "600 K": [0.0027, 0.027, 0.27, 2.7], "900 K": [0.0026, 0.026, 0.26, 2.6]}}, "fermi_level_below_the_valence_band_top_eV": {"300 K": [-0.13, -0.07, 0.0, 0.08], "600 K": [-0.34, -0.23, -0.11, 0.02], "900 K": [-0.59, -0.41, -0.23, -0.05]}, "conductivity_mass_in_electron_masses": {"300 K": [2.0, 2.0, 2.1, 2.7], "600 K": [3.4, 3.4, 3.4, 3.8], "900 K": [4.7, 4.7, 4.7, 5.0]}, "seebeck_mass_in_electron_masses": {"300 K": [3.8, 3.8, 4.2, 6.1], "600 K": [5.5, 5.5, 5.6, 5.8], "900 K": [5.4, 5.5, 5.5, 5.4]}, "highest_power_factor_over_relaxation_time_1e10_W_per_m_K2_s": {"300 K": 23, "600 K": 37, "900 K": 39}, "doping_at_that_power_factor_per_cm3": {"300 K": 1e+21, "600 K": 1e+21, "900 K": 1e+21}, "seebeck_coefficient_at_that_power_factor_microvolt_per_K": {"300 K": 150, "600 K": 223, "900 K": 263}, "gap_of_these_bands_eV": 5.8}, "structure": {"cell": {"a": 9.982, "b": 3.864, "c": 7.558, "beta": 114.86}, "sites": [["Sr", "2a", 0, 0, 0], ["Ta", "4i", 0.1762, 0, 0.6171], ["O", "4i", 0.0129, 0, 0.6752], ["O", "4i", 0.3005, 0, 0.4363], ["O", "4i", 0.3258, 0, 0.8604]], "relaxed_in": "r²SCAN", "starting_structure": "a calculated one from the Alexandria database"}, "ground_state": {"method": "r²SCAN", "program": "dft", "energy_above_hull_meV_per_atom": 54, "magnetic_order": "none"}, "notes_on_the_results": {"notes": ["The bands are r²SCAN's, corrected by a fit to HSE06's own levels at 61 k-points. Near the edges the fit misses a point that is left out of it by about 2 meV, on average.", "The bands have a gap of 5.80 eV, against a gap of 4.69 eV in r²SCAN with spin–orbit coupling.", "Within 0.3 eV of their top, the valence bands have maxima at the zone-boundary point k = (1, 0, 0) (one valley), at Γ (one valley, 0.09 eV lower), at a point near k = (0.01, 0.53, −0.5) (2 valleys, 0.09 eV lower), at the zone-boundary point k = (0.5, 0.5, 0) (2 valleys, 0.17 eV lower) and further off at other points. Here k is in the reciprocal axes of the conventional cell. Valleys with a barrier of under 15 meV between them count as one.", "The highest power factor is sought among the dopings of 10¹⁷ to 10²¹ per cm³ that give the coefficient the carriers' own sign, and leave the Fermi level within 0.5 eV of the gap. At 300, 600 and 900 K it is still rising at one of those limits.", "The remaining notes are on the crystal's structure and ground state.", "The crystal lies 54 meV per atom above another structure of this formula, a measured one (COD 1534928) in space group Pnma."]}, "run_times": {"this_property": ["r²SCAN+SOC single point with band energies, 6 runs (9 atoms, 72 k-points): from 7 s (bands at 13 k-points) to 19 s (bands at 85 k-points) on 16 vCPUs (AMD EPYC), summing to 79 s.", "Gaussian-process model of a hybrid's correction to the bands, 3 runs: 2 to 4 s each on 4 vCPUs (Intel Xeon), summing to 8 s.", "HSE06+SOC single point with band energies, 2 runs (9 atoms, 36 k-points, light settings): 40 s (bands at 28 k-points) and 42 s (bands at 20 k-points) on 16 vCPUs (AMD EPYC).", "BoltzTraP2, band interpolation and Boltzmann transport (9 atoms, 9 bands, 409 irreducible k-points): 9 s on 4 vCPUs (Intel Xeon).", "BoltzTraP2, band interpolation and search for valleys (9 atoms, 9 bands, 409 irreducible k-points): 6 s on 4 vCPUs (Intel Xeon).", "Together these used 44 vCPU-minutes."]}}